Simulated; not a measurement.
{"formula": "GdYCBr2", "space_group": "P3m1", "property": "magnetocrystalline anisotropy and orbital moments", "method": {"name": "r²SCAN with spin–orbit coupling, in the projected form, by second variation, and then self-consistently", "program": "dft", "known_error": "On insulators of Gd and Eu in our tests, the results that passed our checks missed the measured anisotropy by up to 0.4 meV for each such atom. r²SCAN has no unique form for spins that can tilt. On 60 random magnets with small cells, in the DFT code but with older PAW data and coarser k-meshes, the spin–orbit part in its multicollinear form, which we trust less, differed from the projected form's by a median of 21%, and had the other sign for 6."}, "notes": ["These values belong to the calculated collinear order, which may well not be the real one, and another order would have others.", "A half-filled f shell has next to no orbital moment, so its own anisotropy is small. In our tests on gadolinium and on compounds of it and of europium, the results that passed our checks missed the measured anisotropy by up to 0.4 meV for each such atom in insulators, in r²SCAN, and by up to 1.8 in metals, in PBEsol.", "The anisotropy is for 0 K, and includes the dipolar energy. We haven't tested the orbital moments against measurements.", "The remaining notes are on the crystal's structure and ground state.", "r²SCAN+rVV10 can choose the wrong magnetic order, or give one to a crystal that really has none."], "caution": "Some of these results are doubtful; see the notes after them.", "values": {"anisotropy_constant_MJ_per_m3": -0.47, "anisotropy_energy_meV_per_magnetic_atom": -0.35, "easy_plane_at_right_angles_to": "c", "direction_is_clear_of_the_known_error": false, "spin_magnetisation_T": 0.68, "orbital_moments_μB": {"spins along c": {"Gd": 0.01}, "spins along a": {"Gd": 0.011}}}, "structure": {"cell": {"a": 3.771, "c": 9.76}, "sites": [["Gd", "1a", 0, 0, 0], ["Y", "1b", "1/3", "2/3", 0.2758], ["C", "1c", "2/3", "1/3", 0.1389], ["Br", "1a", 0, 0, 0.4711], ["Br", "1b", "1/3", "2/3", 0.8002]], "relaxed_in": "r²SCAN+rVV10", "starting_structure": "a calculated one from the Open Quantum Materials Database"}, "ground_state": {"method": "r²SCAN+rVV10", "program": "dft", "energy_above_hull_meV_per_atom": 8, "magnetic_order": "ferromagnetic", "kind_of_order_is_decided_in_this_method": false}, "notes_on_the_results": {"notes": ["Spin–orbit coupling is added to the collinear state by second variation, and then self-consistently. In r²SCAN the spin moments within atomic spheres are Gd 6.95, C −0.09 μB. Without spin–orbit coupling, and on a rough k-mesh, the gap is about 0.8 eV. With the coupling, the narrowest in the self-consistent runs is 0.81 eV.", "The spins come out lying in the plane at right angles to c. Along c they cost 0.351 meV per magnetic atom more, so K = −0.47 MJ/m³, to within about 0.02 from the k-points and their smearing. K is less than semilocal functionals can miss by for half-filled f shells, so which direction is easier isn't settled.", "In meV per magnetic atom, the energy along a less that along c is made of −0.076 from spin–orbit coupling in second variation, +0.000 from making it self-consistent and −0.275 from the dipolar fields between the atoms (without a sample's shape). Half the change in each element's spin–orbit energy is Gd −0.057, Y −0.001, C +0.000, Br −0.020. That splits what two elements cause together equally between them, and would add up to the first part if second order were exact.", "Orbital moments are means over a site's atoms, projected on orthogonalised (Löwdin) atomic orbitals, in second variation, and positive where parallel to the atom's spin.", "The anisotropy field 2|K|/M would be 1.73 T, but no field, magnetic hardness or energy product is given as a value, since K's sign isn't settled.", "The dipolar part is summed over the spin density of the run without spin–orbit coupling. It leaves out each atom's field on itself, taking an atom to be all the points that lie nearest to it. With touching spheres as the atoms, it would be −0.276 meV per magnetic atom, in place of −0.275.", "In its projected form, r²SCAN sees the spin density only along the direction that is being tested, so a tilt of the spins away from that direction has no exchange field.", "The finest k-mesh has 1,152 points, with a smearing of 0.05 eV. The directions are compared by their free energies at that smearing. The PAW data and the cutoff, of 429 eV, are the defaults of the DFT code.", "The remaining notes are on the crystal's structure and ground state.", "The magnetic order is undecided, since the lowest states are too close to rank with confidence.", "The gap depends on the order: in r²SCAN+rVV10 and on the same k-points, another state, with opposed spins and no net moment, has a gap that is 0.06 eV wider.", "At its size, the gap in r²SCAN+rVV10 is typically 20 to 40% too narrow, by our tests, and can be under half the real one."]}, "run_times": {"this_property": ["r²SCAN single point (5 atoms, 144 k-points, spin-polarised): 7 s on 8 vCPUs (Intel Xeon).", "NumPy and SciPy, dipolar sum over the spin density: 2 s on 8 vCPUs (Intel Xeon).", "r²SCAN single point with force-theorem magnetic anisotropy, continued from the converged state (5 atoms, 144 k-points, 1,152-point k-mesh for the non-self-consistent bands, spin-polarised): 35 s on 8 vCPUs (Intel Xeon).", "r²SCAN+SOC single point, 2 runs (5 atoms, 1,152 k-points, non-collinear): 36 s to 1.9 min each on 8 vCPUs (Intel Xeon).", "Together these used 25 vCPU-minutes."]}}